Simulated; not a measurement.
{"formula": "KB3O5", "space_group": "P2_1/c", "property": "formation and cohesive energy", "units": {"formation energy": "eV per atom", "cohesive energy": "eV per atom"}, "notes": ["These energies are for 0 K, without zero-point motion, and without spin–orbit coupling unless their method names it.", "A method without structure_from relaxed the crystal itself. Its time sums all of its runs on this crystal, with any search of magnetic orders. A method with structure_from starts from that ground state, whose runs its time leaves out, and so does one with relaxed_again_from, which then relaxes the crystal by its own method. Runs on elements and free atoms, which many crystals share, are mostly left out too. Machines differ, so like runs' times can differ severalfold. K-points are counted before symmetry."], "calculated": {"learned potentials": [{"method": "MACE-MPA-0 (a learned potential that was trained on PBE), at its own relaxed structure and not DFT's", "program": "UPET 0.3.1; MACE 0.3.16; ASE 3.30", "values": {"formation energy": -2.385}, "vCPU_hours": 1.7, "longest_run": "The learned potentials MACE-MPA-0, PET-MAD, PET-OMat and PET-OMATPES, relaxation in each (108 atoms): 6.4 min on 4 vCPUs (AMD EPYC)", "time_is_shared_with": ["PET-MAD", "PET-OMATPES", "PET-OMat"]}, {"method": "PET-MAD (a learned potential that was trained on r²SCAN), at its own relaxed structure and not DFT's", "program": "UPET 0.3.1; MACE 0.3.16; ASE 3.30", "values": {"formation energy": -2.599}, "vCPU_hours": 1.7, "longest_run": "The learned potentials MACE-MPA-0, PET-MAD, PET-OMat and PET-OMATPES, relaxation in each (108 atoms): 6.4 min on 4 vCPUs (AMD EPYC)", "time_is_shared_with": ["PET-OMATPES", "PET-OMat", "MACE-MPA-0"]}, {"method": "PET-OMat (a learned potential that was trained on PBE), at its own relaxed structure and not DFT's", "program": "UPET 0.3.1; MACE 0.3.16; ASE 3.30", "values": {"formation energy": -2.423}, "vCPU_hours": 1.7, "longest_run": "The learned potentials MACE-MPA-0, PET-MAD, PET-OMat and PET-OMATPES, relaxation in each (108 atoms): 6.4 min on 4 vCPUs (AMD EPYC)", "time_is_shared_with": ["PET-MAD", "PET-OMATPES", "MACE-MPA-0"]}, {"method": "PET-OMATPES (a learned potential that was trained on r²SCAN), at its own relaxed structure and not DFT's", "program": "UPET 0.3.1; MACE 0.3.16; ASE 3.30", "values": {"formation energy": -2.581}, "vCPU_hours": 1.7, "longest_run": "The learned potentials MACE-MPA-0, PET-MAD, PET-OMat and PET-OMATPES, relaxation in each (108 atoms): 6.4 min on 4 vCPUs (AMD EPYC)", "time_is_shared_with": ["PET-MAD", "PET-OMat", "MACE-MPA-0"]}], "the local density approximation": [{"method": "LDA", "program": "our DFT code", "notes": ["Its PAW files were made for PBE, and in tests two programs' LDA formation energies typically differed by 0.01 eV per atom, and by 0.02 in oxides."], "values": {"formation energy": -2.703}, "vCPU_hours": 1.1, "longest_run": "Our DFT code, LDA single point with band energies (108 atoms, 8 k-points, bands at 54 k-points): 47 s on 16 vCPUs (AMD EPYC)"}], "GGAs": [{"method": "BLYP", "program": "our DFT code", "values": {"formation energy": -2.532}, "vCPU_hours": 1.7, "longest_run": "Our DFT code, BLYP single point with band energies (108 atoms, 8 k-points, bands at 39 k-points): 2.6 min on 16 vCPUs (Intel Xeon)"}, {"method": "PBE", "program": "VASP 6.6.1", "values": {"formation energy": -2.417}}, {"method": "PBE", "program": "our DFT code", "values": {"formation energy": -2.418}, "vCPU_hours": 1.1, "longest_run": "Our DFT code, PBE single point with band energies (108 atoms, 8 k-points, bands at 54 k-points): 53 s on 16 vCPUs (AMD EPYC)"}, {"method": "PBEsol", "program": "our DFT code", "values": {"formation energy": -2.476}, "vCPU_hours": 1.6, "longest_run": "Our DFT code, PBEsol single point with band energies (108 atoms, 8 k-points, bands at 54 k-points): 3.4 min on 16 vCPUs (Intel Xeon)"}, {"method": "PBEsol", "program": "VASP 6.6.1", "values": {"formation energy": -2.477}}, {"method": "revPBE", "program": "our DFT code", "values": {"formation energy": -2.305}, "vCPU_hours": 1.4, "longest_run": "Our DFT code, revPBE single point with band energies (108 atoms, 8 k-points, bands at 10 k-points): 70 s on 16 vCPUs (Intel Xeon)"}, {"method": "RPBE", "program": "our DFT code", "values": {"formation energy": -2.299}, "vCPU_hours": 1.6, "longest_run": "Our DFT code, RPBE relaxation (108 atoms, 9 k-points, 8 steps): 1.7 min on 16 vCPUs (Intel Xeon)"}], "GGAs with dispersion forces": [{"method": "BEEF-vdW", "program": "VASP 6.6.1", "values": {"formation energy": -2.412}}, {"method": "optB86b-vdW", "program": "VASP 6.6.1", "values": {"formation energy": -2.53}}, {"method": "optB88-vdW", "program": "VASP 6.6.1", "values": {"formation energy": -2.604}}, {"method": "PBE+D3", "program": "our DFT code", "values": {"formation energy": -2.443}, "vCPU_hours": 1.3, "longest_run": "Our DFT code, PBE+D3 single point (108 atoms, 8 k-points, spin-polarised): 91 s on 16 vCPUs (Intel Xeon)"}, {"method": "rev-vdW-DF2", "program": "VASP 6.6.1", "values": {"formation energy": -2.523}}, {"method": "revPBE+D3", "program": "our DFT code", "values": {"formation energy": -2.351}, "vCPU_hours": 1.6, "longest_run": "Our DFT code, revPBE+D3 single point with band energies (108 atoms, 8 k-points, bands at 54 k-points): 3.3 min on 16 vCPUs (Intel Xeon)"}, {"method": "rVV10", "program": "VASP 6.6.1", "values": {"formation energy": -2.523}}, {"method": "vdW-DF-cx", "program": "VASP 6.6.1", "values": {"formation energy": -2.482}}, {"method": "vdW-DF2", "program": "VASP 6.6.1", "values": {"formation energy": -2.62}}, {"method": "vdW-DF3-opt2", "program": "VASP 6.6.1", "values": {"formation energy": -2.549}}, {"method": "BEEF-vdW, with its ensemble's spread", "program": "VASP 6.6.1", "relaxed_again_from": "r²SCAN", "uncertainty_of_the_calculation": {"formation energy": 0.22}, "values": {"formation energy": -2.412}}], "meta-GGAs": [{"method": "LAK", "program": "VASP 6.6.1", "values": {"formation energy": -2.562}}, {"method": "MS2", "program": "VASP 6.6.1", "values": {"formation energy": -2.464}}, {"method": "revTPSS", "program": "VASP 6.6.1", "notes": ["In our tests this functional took one or more elements, which it isn't run on, to energies that seem too low by over 0.1 eV per atom. A compound could do the same."], "values": {"formation energy": -2.409}}, {"method": "r²SCAN", "program": "our DFT code", "values": {"formation energy": -2.587, "cohesive energy": 6.32}, "vCPU_hours": 1.7, "longest_run": "Our DFT code, r²SCAN single point with band energies (108 atoms, 8 k-points, bands at 54 k-points): 2.0 min on 16 vCPUs (AMD EPYC)"}, {"method": "r²SCAN", "program": "VASP 6.6.1", "values": {"formation energy": -2.581, "cohesive energy": 6.29}}, {"method": "r²SCAN+D3", "program": "our DFT code", "values": {"formation energy": -2.601}, "vCPU_hours": 1.3, "longest_run": "Our DFT code, r²SCAN+D3 single point with band energies (108 atoms, 8 k-points, bands at 54 k-points): 90 s on 16 vCPUs (AMD EPYC)"}, {"method": "r²SCAN+D4", "program": "our DFT code", "values": {"formation energy": -2.599}, "vCPU_hours": 1.1, "longest_run": "Our DFT code, r²SCAN+D4 single point with band energies (108 atoms, 8 k-points, bands at 54 k-points): 59 s on 16 vCPUs (AMD EPYC)"}, {"method": "r²SCAN+rVV10", "program": "our DFT code", "values": {"formation energy": -2.614, "cohesive energy": 6.4}, "vCPU_hours": 1.1, "longest_run": "Our DFT code, r²SCAN+rVV10 single point with band energies (108 atoms, 8 k-points, bands at 54 k-points): 80 s on 16 vCPUs (AMD EPYC)"}, {"method": "SCAN", "program": "VASP 6.6.1", "values": {"formation energy": -2.615}}], "hybrid functionals": [{"method": "B3LYP", "program": "our DFT code", "values": {"formation energy": -2.642}, "vCPU_hours": 4.6, "longest_run": "Our DFT code, B3LYP relaxation (108 atoms, 4 k-points, 8 steps): 3.6 min on 32 vCPUs (AMD EPYC)"}, {"method": "HSE06", "program": "our DFT code", "values": {"formation energy": -2.516}, "vCPU_hours": 3.3, "longest_run": "Our DFT code, HSE06 relaxation (108 atoms, 4 k-points, 6 steps): 2.3 min on 32 vCPUs (AMD EPYC)"}, {"method": "HSE06", "program": "VASP 6.6.1", "values": {"formation energy": -2.52}}, {"method": "HSE06+D3", "program": "our DFT code", "values": {"formation energy": -2.544}, "vCPU_hours": 2.4, "longest_run": "Our DFT code, HSE06+D3 relaxation (108 atoms, 4 k-points, 6 steps): 89 s on 32 vCPUs (AMD EPYC)"}, {"method": "HSEsol", "program": "our DFT code", "values": {"formation energy": -2.574}, "vCPU_hours": 18, "longest_run": "Our DFT code, HSEsol relaxation (108 atoms, 4 k-points, 9 steps): 26 min on 32 vCPUs (AMD EPYC)"}, {"method": "PBE0", "program": "our DFT code", "values": {"formation energy": -2.517}, "vCPU_hours": 3.0, "longest_run": "Our DFT code, PBE0 relaxation (108 atoms, 4 k-points, 6 steps): 1.9 min on 32 vCPUs (AMD EPYC)"}, {"method": "r²SCAN0", "program": "our DFT code", "values": {"formation energy": -2.634}, "vCPU_hours": 3.6, "longest_run": "Our DFT code, r²SCAN0 relaxation (108 atoms, 4 k-points, 7 steps): 2.7 min on 32 vCPUs (AMD EPYC)"}, {"method": "r²SCANh", "program": "our DFT code", "values": {"formation energy": -2.607}, "vCPU_hours": 3.5, "longest_run": "Our DFT code, r²SCANh relaxation (108 atoms, 4 k-points, 6 steps): 2.2 min on 32 vCPUs (AMD EPYC)"}]}, "without_a_value": [{"methods": ["AM05 in VASP"], "why": "It ran, and gave no value of this that we count. Its report says: Elemental O couldn't be calculated in AM05, so there is no formation energy."}, {"methods": ["r²SCAN in ABINIT"], "why": "It gave no result. Our own script stopped ABINIT's run of band energies, because its log had been silent for 30 minutes. But ABINIT logs only the first k-point of such a run, so it was probably still working. That is listed as an error, though the stop was ours."}, {"methods": ["r²SCAN-L in VASP"], "why": "Our set-up doesn't run it."}, {"methods": ["OFR2 in VASP"], "why": "Our set-up doesn't run it."}, {"methods": ["AFQMC on cohesion, on r²SCAN in our DFT code"], "why": "Our set-up doesn't run it: Its cell has over 96 electrons to be walked, which is too many for the memory that a run is given here, in the larger basis that a cohesive energy needs."}, {"methods": ["diffusion Monte Carlo on cohesion, on r²SCAN in our DFT code"], "why": "Our set-up doesn't run it: The orbitals of this crystal for diffusion Monte Carlo could need more than the 108 GiB of memory that it is given here."}, {"methods": ["the RPA on formation and cohesion, on r²SCAN in our DFT code"], "why": "Our set-up doesn't run it: For the cell of this crystal, with 108 atoms in 1302 Å³, one of the RPA's runs could outlast the 20 hours on 32 vCPUs that a run is given here. The time also goes by a cell's electrons and its symmetry."}], "notes_on_the_results": {"notes": ["The starting structure is one from the Crystallography Open Database (Filatov et al., 2004), in which we moved two misplaced O atoms to complete its borate groups, with 108 atoms in the primitive cell."]}}